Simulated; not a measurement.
{"formula": "La4AuAl", "space_group": "P2_1/m", "property": "electric field gradients and quadrupole couplings", "method": {"name": "r²SCAN", "program": "dft", "known_error": "These runs use's own PAW data, which differ from the ground state's."}, "notes": ["The gradients are for atoms at rest. Vzz is the tensor's principal value of largest size. A coupling is the size of eQVzz/h, for the isotope's tabulated quadrupole moment Q (Stone, IAEA, INDC(NDS)-0833, 2021). A site's number counts its element's sites in the structure's order.", "Spin–orbit coupling is left out, which can move the gradients at and beside Au. In our tests it moved some heavy elements' by next to nothing, and Bi's in Bi₂Se₃ by over half.", "At La1, La2, La3 and Al, a coarser mesh of k-points may change the gradient by up to a quarter, or by 0.04 × 10²¹ V/m² where it is small."], "caution": "Some of these results are doubtful; see the notes after them.", "structure": {"cell": {"a": 5.522, "b": 7.277, "c": 9.155, "beta": 97.58}, "sites": [["La", "2e", 0.1875, 0.25, 0.0589], ["La", "2e", 0.7852, 0.25, 0.6162], ["La", "4f", 0.3134, 0.5202, 0.7176], ["Au", "2e", 0.6698, 0.25, 0.9413], ["Al", "2e", 0.2331, 0.25, 0.4156]], "relaxed_in": "r²SCAN", "starting_structure": "a calculated one from the Alexandria database"}, "values": {"sites": {"La1": {"Vzz_1e21_V_per_m2": 5.7, "asymmetry": 0.24, "isotope": "139La", "quadrupole_coupling_size_MHz": 28.4, "highest_NQR_line_MHz": 6.05}, "La2": {"Vzz_1e21_V_per_m2": 3.61, "asymmetry": 0.96, "isotope": "139La", "quadrupole_coupling_size_MHz": 18.0, "highest_NQR_line_MHz": 3.47}, "La3": {"Vzz_1e21_V_per_m2": 7.44, "asymmetry": 0.8, "isotope": "139La", "quadrupole_coupling_size_MHz": 37.1, "highest_NQR_line_MHz": 7.39}, "Au": {"Vzz_1e21_V_per_m2": 32.2, "asymmetry": 0.48, "Vzz_axis": "along a", "isotope": "197Au", "quadrupole_coupling_size_MHz": 426, "highest_NQR_line_MHz": 221}, "Al": {"Vzz_1e21_V_per_m2": -0.52, "asymmetry": 0.98, "isotope": "27Al", "quadrupole_coupling_size_MHz": 1.85, "highest_NQR_line_MHz": 0.49}}}, "ground_state": {"method": "r²SCAN", "program": "dft", "energy_above_hull_meV_per_atom": 42, "magnetic_order": "none"}, "notes_on_the_results": {"notes": ["By Löwdin's projections in the DFT code, Au's d orbitals hold 9.54 electrons, and dxy + dx²−y² − (dxz + dyz)/2 − dz² is +0.05, with z along the axis of Vzz. These counts move charge from anions to cations, so they compare only between sites with like neighbours, and to about 0.03 electron. A positive imbalance makes Vzz more positive, but uneven p orbitals, which aren't counted, often outweigh it.", "The gradient at Au is less sure than the known error says. Those of linear gold(I) were 11 to 38% too small, and those of square-planar gold(III) up to 1.9 mm/s off, most of all where the measured one is near zero.", "Where the asymmetry is near 1, Vzz's sign and axis say little."]}, "run_times": {"this_property": ["r²SCAN single point with electric field gradients (12 atoms, 540 k-points): 2.7 min on 4 vCPUs (Intel Xeon).", "r²SCAN single point with electric field gradients on a coarser k-mesh as a check (12 atoms, 270 k-points): 86 s on 4 vCPUs (Intel Xeon).", "r²SCAN single point (12 atoms, 270 k-points): 25 s on 16 vCPUs (AMD EPYC).", "Together these used 23 vCPU-minutes."]}}